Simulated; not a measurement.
{"formula": "SrCaPtAg", "space_group": "F-43m", "property": "optical response and colour of a metal", "method": {"name": "r²SCAN", "program": "dft", "known_error": "In our tests on 21 metals, its reflectance near 633 nm missed the measured one by 4 percentage points in the median, but by 19 to 28 in copper, TiN and AuAl₂, and in an earlier test by 38 in VN."}, "notes": ["The spectrum is that of independent particles, without local fields or spin–orbit coupling. The free electrons' damping isn't calculated, but taken as 0.1 eV. The transitions between bands are smeared by 0.1 eV, and their lifetimes, which would smooth peaks and dips, are left out.", "A reflectance is a flat surface's at normal incidence, and the colour is that of its mirror reflection in daylight. They and ε are means over polarisations. The film is free-standing and has that mean ε, and the sunlight is AM1.5G. The sphere is far smaller than the wavelength, and a value for a range is a mean over photon energy.", "r²SCAN puts the filled d bands of Ag too high, so any transitions from them begin too low, in a true metal by some tenths of an eV.", "The lowest plasmon is taken as the first energy at which ε₁ rises through zero with an ε₂ under 2, or under 5 if that zero is sharp. The strongest peak of energy loss can lie far higher. Over 8 eV ε₁ often grazes zero, so the plasmon can be many eV wide, and another zero could have counted. Its energy hasn't been tested against measurement."], "values": {"unscreened_plasma_energy_of_free_electrons_eV": 5.04, "lowest_plasmon_eV": 9.8, "interband_onset_eV": null, "reflectance_percent": {"450 nm": 45, "550 nm": 57, "633 nm": 60, "650 nm": 60}, "permittivity_at_633_nm": {"ε1": -6.9, "ε2": 16}, "interband_ε2": {"0.5 eV": 16, "0.75 eV": 6.5, "1 eV": 7.3, "1.25 eV": 9.9, "1.5 eV": 15, "2 eV": 14, "3 eV": 7.7, "5 eV": 4.2}, "plasmonic_quality_−ε1/ε2_at_633_nm": 0.44, "colour_CIELAB": {"L*": 80, "a*": 1, "b*": 11, "C*": 11}, "sunlight_absorbed_by_an_opaque_piece_percent": 43, "daylight_through_a_10_nm_film_percent": 37, "absorption_of_a_small_sphere_in_water_um2_per_um3": {"400 to 700 nm": 27, "700 to 1350 nm": 8.9}, "mean_interband_ε2_from_800_to_2500_nm": 9.5}, "structure": {"cell": {"a": 7.326}, "sites": [["Sr", "4a", 0, 0, 0], ["Ca", "4b", 0.5, 0.5, 0.5], ["Pt", "4c", 0.25, 0.25, 0.25], ["Ag", "4d", 0.75, 0.75, 0.75]], "relaxed_in": "r²SCAN", "starting_structure": "a calculated one from the Alexandria database"}, "ground_state": {"method": "r²SCAN", "program": "dft", "energy_above_hull_meV_per_atom": 97, "magnetic_order": "none"}, "notes_on_the_results": {"notes": ["The mean ε₁ first rises through zero at 1.31 eV, but with an ε₂ of 12 that is too damped to count as a plasmon. The lowest zero that is sharp, or has little loss, is the plasmon at 9.80 eV.", "Up to 8 eV, the mean ε₂ of the transitions between bands has local peaks of 21 at 1.7 eV, 4.9 at 5.2 eV and 5.4 at 5.9 eV. It is already over 1 at 0.3 eV, the lowest energy that is looked at, so no onset is given. A clear window, in which it stays under 1 just above the plasmon, is looked for only where the plasmon lies under 5 eV.", "Between 0.5 and 5 eV, a small sphere of it in water absorbs with its most prominent peak at 4.13 eV, where its cross-section for each volume is 92 μm² per μm³ and ε is −1.5 + 3.6i. The sphere's plasmon needs ε₁ near −3.5 and a small ε₂."]}, "run_times": {"this_property": ["r²SCAN single point with independent-particle optics (4 atoms, 9×9×9 k-mesh, 73 bands, k·p interpolation between the k-points): 37 s on 4 vCPUs (Intel Xeon)."]}}